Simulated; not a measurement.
{"formula": "Ca4ScS5", "space_group": "I4/mmm", "property": "electric field gradients and quadrupole couplings", "method": {"name": "r²SCAN", "program": "dft", "known_error": "In our tests on 74 crystals, 83 quadrupole couplings of various elements lay typically 10% from the measured ones, and within 25% four times in five, though small ones can be far off."}, "notes": ["The gradients are for atoms at rest. Vzz is the tensor's principal value of largest size. A coupling is the size of eQVzz/h, for the isotope's tabulated quadrupole moment Q (Stone, IAEA, INDC(NDS)-0833, 2021). A site's number counts its element's sites in the structure's order."], "structure": {"cell": {"a": 3.95, "c": 27.971}, "sites": [["Ca", "4e", 0, 0, 0.1987], ["Ca", "4e", 0, 0, 0.4023], ["Sc", "2a", 0, 0, 0], ["S", "2b", 0, 0, 0.5], ["S", "4e", 0, 0, 0.0948], ["S", "4e", 0, 0, 0.3009]], "relaxed_in": "r²SCAN", "starting_structure": "a calculated one from the Alexandria database"}, "values": {"sites": {"Ca1": {"Vzz_1e21_V_per_m2": 1.4, "asymmetry": 0.0, "isotope": "43Ca", "quadrupole_coupling_size_MHz": 1.39, "highest_NQR_line_MHz": 0.297}, "Ca2": {"Vzz_1e21_V_per_m2": -0.15, "asymmetry": 0.0, "isotope": "43Ca", "quadrupole_coupling_size_MHz": 0.15, "highest_NQR_line_MHz": 0.032}, "Sc": {"Vzz_1e21_V_per_m2": -2.35, "asymmetry": 0.0, "Vzz_axis": "along c (towards a neighbouring S)", "isotope": "45Sc", "quadrupole_coupling_size_MHz": 12.5, "highest_NQR_line_MHz": 2.67}, "S1": {"Vzz_1e21_V_per_m2": -4.7, "asymmetry": 0.0, "isotope": "33S", "quadrupole_coupling_size_MHz": 7.89, "highest_NQR_line_MHz": 3.94}, "S2": {"Vzz_1e21_V_per_m2": 2.05, "asymmetry": 0.0, "isotope": "33S", "quadrupole_coupling_size_MHz": 3.44, "highest_NQR_line_MHz": 1.72}, "S3": {"Vzz_1e21_V_per_m2": 0.69, "asymmetry": 0.0, "isotope": "33S", "quadrupole_coupling_size_MHz": 1.16, "highest_NQR_line_MHz": 0.578}}}, "ground_state": {"method": "r²SCAN", "program": "dft", "energy_above_hull_meV_per_atom": 49, "magnetic_order": "none"}, "notes_on_the_results": {"notes": ["At Ca1, Ca2, S1, S2 and S3, a coarser mesh of k-points may change the gradient by up to a quarter, or by 0.04 × 10²¹ V/m² where it is small."]}, "run_times": {"this_property": ["r²SCAN single point with electric field gradients, 2 runs (10 atoms): 10 s (1,024 k-points) and 13 s (2,048 k-points) on 16 vCPUs (AMD EPYC)."]}}